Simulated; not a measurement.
{"film": "amorphous Ga–Zn oxide (Ga:Zn = 2:1)", "defect": "one N in place of an O", "series": "N atoms in place of O in amorphous Ga–Zn oxide (Ga:Zn = 2:1), from site to site", "method": "Plane-wave PAW DFT in our DFT code, at the one k-point (¼, ¼, ¼) and at the film's own fixed lattice. r²SCAN found the structures, with the middle of a smooth cutoff at 330 eV in the searches and then at 540 eV. HSE06, DD-PBE0 and HISS are single points at those structures, at 510 eV. DD-PBE0 has 1/ε∞ = 0.313 of exact exchange, by the film's calculated ε∞, and HISS is a double range-separated hybrid. An even number of electrons was relaxed without spin, and then tested for a lower magnetic state in r²SCAN, but not in the hybrids. \"HSE06, relaxed\" is no single point, but has each structure converged again in HSE06. At each charge DFT relaxed starting structures about the site. Where a first round of those gave a form of the wanted sort, with an even number of electrons, a learned potential proposed more. The lowest form of that sort was taken, which needn't be the lowest in the cell. Where hops were searched, it then settled, step by step, into any lower minimum that it reaches with its charge kept, either over less than 0.2 eV or, if that minimum is no hop away, by a way no higher than its lowest hop. The film wasn't annealed about it. At −1 it's the ion N³⁻ at the chosen O's site, or within 2.5 Å of it. At 0 that N has one hole, and at +1 it's bonded to a neighbouring O, wherever the two then lie. A lone N with two holes, or one that is bonded to several O, wasn't searched. A single hole counts as trapped if two atoms have at least 0.45 of its spin in r²SCAN, by Hirshfeld's moments. r²SCAN tends to spread a hole, and to distort the film too little about it. It may find none where a hybrid would, and the hybrids' single points may bind one too weakly. That, or a missed form, would make the correlation energy U too low. A formation energy has the Fermi level at the same method's conduction edge, counts N from ½N₂ and O from ½O₂ at rest, and has Kumagai and Oba's correction for a charge's images. A level (q/q′) is the Fermi level at which those charges' lowest forms tie. Unless they say otherwise, levels are counted from the same method's conduction edge in the perfect cell, with its atoms at rest, so a positive one is in the band. The valence edge is that cell's highest filled level, and a level under it means that the holes would rather be in the band. Two charges' forms may lie at different places, and what is calculated from both then includes the energy of that move. The edges are from a 2×2×2 mesh through Γ. Electrons that spread over more than a quarter of the atoms are the band's, and give no value. Atoms' charges and spins, lengths and harmonic wavenumbers are r²SCAN's, the last with all but the defect's own atoms held. A free energy adds the ideal gases, those atoms' modes and an O₂'s spin states, less the chosen O's three modes for each O of the film that those atoms include or replace, and no other change in the film's vibrations or edges. To see whether the glass itself had relaxed, each of r²SCAN's forms was undone and relaxed, which can miss a gain. A form one hop away wasn't, and may include one. It's the end of a hop that was recorded, and others may end lower. In, Ga and Zn count as bonded to O, F or N within 2.65, 2.35 and 2.5 Å, and to Cl within 0.35 more. Two anions are bonded within 2.1 Å, or 2.3 with Cl. A metal's count of O leaves out an added O₂. Its bond to O is broken or made if it passes that length by 0.15 Å on both sides. Coordinates are in Å from the middle of the defect's anions, or from the O that has most of a lone hole, as are a form's distances to the chosen site and to other forms. The film's change leaves out any atom that is added or taken out, with its bonds.", "film's_making": "The film is modelled by 8 cubic, periodic and stoichiometric cells of 168 atoms, with no surface and no hydrogen of their own. A learned potential cooled each from a melt, at 10 K/ps from 1,900 to 700 K, at no pressure. r²SCAN relaxed the cells to zero pressure, though a cube keeps a shear stress of about 1 GPa, and aged them: it put a vacancy (neutral, and +2) or a proton at each O, or a hydride beside each metal atom, relaxed, undid that and relaxed again, and kept any form that was over 0.04 eV lower with no O–O or metal–metal bond. A wider search can still find lower ones. A sputtered or ALD film isn't made so, and its structure may differ.", "known_errors": "At 30 sites of ten such defects in three compositions, r²SCAN's search was repeated with up to twice the starts and other random shakes. Of their 55 forms, 51 kept their energy within 0.05 eV. The other four differed by 0.3 to 0.5 eV (20 to 35% of r²SCAN's mean gap), two each way, so a search can miss a lower form. In cells four times as large, relaxed again in r²SCAN at the lower cutoff and with no new search, 55 formation energies moved by 0.13 eV, and 39 levels by 0.12 (root mean squares; both about 9% of that gap). Those of charged added O, of two holes and of two trapped electrons moved by up to 0.5. At the same structures, 16 r²SCAN levels differed in VASP by 0.04 eV, and 47 formation energies by 0.08 (root mean squares; 3 and 6% of that gap). From each method's conduction edge, 27 two-electron levels of added O, and of N, F or Cl in an O's place, lay on average 0.60 eV higher in r²SCAN than in the RPA with G₀W₀'s edge, and 0.42 higher in HSE06 (20 and 14% of G₀W₀'s gap). DD-PBE0's and HISS's differed from the RPA's by 2 and 4% of it (root mean squares).", "lab_check": "No energy or level of this defect in an amorphous film was compared with a measurement, so those and their trends with composition are unchecked. In crystals, the enthalpies of making Zn₃N₂, GaN and InN from their metals' oxides and N₂, with O₂ given off, were compared with measured ones, at 298 K and with r²SCAN's harmonic modes. HSE06's were 8% too low (0.39 eV for each N; a root mean square), which misses our bar of 0.2 eV, DD-PBE0's 8%, r²SCAN's 6% and HISS's 3%. HSE06's changes between metals were off by 22% of the measured changes, within our bar of 50%. In crystalline ZnO, the (0/−1) level's depth under the conduction edge was compared with a measured optical threshold. HSE06's was 45% too shallow (0.95 eV), which misses our bar of 0.3 eV, r²SCAN's 72%, DD-PBE0's 30% and HISS's 27%, though a threshold can overstate a level's depth. There HSE06 puts most of the neutral form's hole on N, as is observed. The level's change between oxides is unchecked. HSE06's gap of amorphous InGaZnO₄ is 21% under measured ones, and DD-PBE0's and HISS's are 8 to 9% over.", "cell": {"atoms": "Ga48 Zn24 O96", "side_Å": 12.83, "film's_density_g/cm³": 5.08}, "site": "cell 1, site 114 (Ga3), an O that was chosen at random, apart from its cell's others", "that_O_in_the_perfect_film": {"its_metals_(and_how_many_O_each_has)": "Ga at 1.84 Å (4 O), Ga at 1.86 Å (5 O), Ga at 1.87 Å (4 O)", "Bader_charge_e": -1.32, "electron's_potential_energy_over_the_mean_at_O_eV": -0.38, "atoms_within_3.5_Å_of_it_xyz": "O 0.00 0.00 0.00; Ga 1.20 -0.60 1.27; Ga -0.19 1.63 -0.88; Ga -1.32 -1.29 0.32; O -0.07 -2.01 1.56; O 1.40 1.11 -2.06; O -1.86 2.00 0.16; O -1.47 -2.15 -1.28; O -2.44 -0.39 1.53; O 1.35 0.55 2.63; O -1.13 1.38 -2.51; O 0.54 3.21 -0.22; Ga -2.26 1.49 1.89; O 1.87 -2.36 -1.40; O 2.94 -1.13 1.06; Zn 0.21 -2.38 -2.33"}, "cell's_gap_eV": {"r²SCAN": 2.09, "HSE06": 3.31, "DD-PBE0": 4.66, "HISS": 4.27, "HSE06, relaxed": 3.34}, "calculated_static_permittivity_in_the_correction": 10.4, "charges": [{"charge": "+1", "starting_structures": "33, of which 1 shared their charge with a band, or had no bond to hold it", "it_is": "N bonded to an O", "bonds": ["O–N at 1.514 Å"], "its_anions": [{"atom": "O", "its_metals_(and_how_many_O_each_has)": "Zn at 1.98 Å (4 O), Ga at 2.22 Å (4 O)", "Bader_charge_e": -0.85}, {"atom": "N", "its_metals_(and_how_many_O_each_has)": "Ga at 1.88 Å (4 O), Ga at 1.91 Å (4 O), Ga at 1.95 Å (3 O)", "Bader_charge_e": -0.97}], "from_the_chosen_site_Å": 1.08, "film's_change": {"furthest_move": "Ga by 1.20 Å", "move_over_0.5_Å": "1 Ga, 3 O and 1 Zn", "bonds_broken": "1 Ga–O and 1 Zn–O", "bonds_made": "1 Ga–O and 1 Zn–O"}, "atoms_within_3.5_Å_xyz": "O 0.29 0.13 0.69; N -0.29 -0.13 -0.69; Ga 1.01 -1.48 -0.67; Ga -1.70 -1.48 -0.57; Ga -0.59 1.44 -1.74; Zn -0.41 0.42 2.51; O -0.35 -2.59 0.20; O -2.81 -0.59 0.65; O 2.65 -1.35 0.11; O -2.30 1.82 -0.82; O -1.33 2.05 1.92; Ga -2.68 1.32 0.91; O 1.05 0.76 -2.93; O 0.14 3.07 -1.25; O 2.99 1.42 -1.11", "its_own_atoms'_wavenumbers_cm⁻¹": [849, 758, 574, 350, 270, 222], "highest_filled_Kohn–Sham_level,_where_it's_over_the_valence_edge_and_lies_at_the_defect,_from_the_conduction_edge_eV": {"r²SCAN": -1.79, "HSE06": -2.9, "DD-PBE0": -4.22, "HISS": -3.83, "HSE06, relaxed": -2.81}, "formation_energy_eV": {"r²SCAN": 5.92, "HSE06": 6.12, "DD-PBE0": 6.79, "HISS": 6.84, "HSE06, relaxed": 6.13}, "of_which_the_images'_correction_in_r²SCAN_eV": 0.11, "to_add_for_a_free_energy_eV": {"against": "1 bar of N₂ and 0.2 bar of O₂", "100 °C": -0.09}}, {"charge": "0", "starting_structures": "8, of which 1 shared their charge with a band, or had no bond to hold it and 3 spread the hole over many atoms", "its_anions": [{"atom": "N", "its_metals_(and_how_many_O_each_has)": "Ga at 1.88 Å (3 O), Ga at 1.89 Å (4 O), Ga at 1.92 Å (3 O)", "Bader_charge_e": -1.17, "spin": 0.77}], "atoms_with_at_least_0.1_of_the_hole's_spin": [{"atom": "N", "its_metals_(and_how_many_O_each_has)": "Ga at 1.88 Å (3 O), Ga at 1.89 Å (4 O), Ga at 1.92 Å (3 O)", "Bader_charge_e": -1.17, "spin": 0.77, "is_the_defect's_own_atom": true}], "from_the_chosen_site_Å": 0.07, "film's_change": {"furthest_move": "O by 0.08 Å"}, "atoms_within_3.5_Å_xyz": "N 0.00 0.00 0.00; Ga 1.19 -0.67 1.30; Ga -0.22 1.65 -0.89; Ga -1.33 -1.35 0.32; O -0.10 -2.07 1.59; O 1.36 1.04 -2.07; O -1.89 1.99 0.20; O -2.46 -0.43 1.54; O -1.51 -2.23 -1.27; O 1.33 0.45 2.70; O -1.17 1.38 -2.51; O 0.52 3.22 -0.25; O 1.82 -2.40 -1.38; Ga -2.30 1.45 1.91; O 2.93 -1.20 1.09; Zn 0.17 -2.46 -2.34", "formation_energy_eV": {"r²SCAN": 4.51, "HSE06": 4.61, "DD-PBE0": 4.63, "HISS": 4.7, "HSE06, relaxed": 4.61}}, {"charge": "−1", "starting_structures": "20", "it_is": "a nitride ion", "its_anions": [{"atom": "N", "its_metals_(and_how_many_O_each_has)": "Ga at 1.86 Å (3 O), Ga at 1.86 Å (4 O), Ga at 1.89 Å (3 O), Zn at 2.05 Å (3 O)", "Bader_charge_e": -1.62}], "from_the_chosen_site_Å": 0.3, "film's_change": {"furthest_move": "Zn by 1.06 Å", "move_over_0.5_Å": "1 Zn", "bonds_broken": "1 Zn–O"}, "atoms_within_3.5_Å_xyz": "N 0.00 0.00 0.00; Ga 1.10 -0.41 1.44; Ga -0.25 1.75 -0.60; Ga -1.42 -1.07 0.64; Zn 0.22 -1.28 -1.59; O -0.18 -1.80 1.93; O -1.62 -1.96 -0.95; O 1.42 1.40 -1.92; O -1.94 2.12 0.44; O -1.15 1.68 -2.29; O 1.81 -2.28 -1.26; O -2.57 -0.21 1.85; O 1.29 0.71 2.84; O 2.87 -0.99 1.31; O 0.48 3.32 0.06", "its_own_atoms'_wavenumbers_cm⁻¹": [818, 648, 488], "highest_filled_Kohn–Sham_level,_where_it's_over_the_valence_edge_and_lies_at_the_defect,_from_the_conduction_edge_eV": {"DD-PBE0": -4.1, "HISS": -3.68}, "formation_energy_eV": {"r²SCAN": 3.23, "HSE06": 2.93, "DD-PBE0": 2.39, "HISS": 2.68, "HSE06, relaxed": 2.9}, "of_which_the_images'_correction_in_r²SCAN_eV": 0.13, "to_add_for_a_free_energy_eV": {"against": "1 bar of N₂ and 0.2 bar of O₂", "100 °C": -0.04}}], "between_the_charges'_forms_in_r²SCAN_Å": {"+1 and 0": 1.1, "+1 and −1": 1.3, "0 and −1": 0.3}, "levels_from_the_conduction_edge_eV": {"(+1/−1)": {"r²SCAN": -1.34, "HSE06": -1.59, "DD-PBE0": -2.2, "HISS": -2.08, "HSE06, relaxed": -1.61}, "(+1/0)": {"r²SCAN": -1.41, "HSE06": -1.5, "DD-PBE0": -2.16, "HISS": -2.15, "HSE06, relaxed": -1.52}, "(0/−1)": {"r²SCAN": -1.28, "HSE06": -1.69, "DD-PBE0": -2.23, "HISS": -2.01, "HSE06, relaxed": -1.71}}, "those_levels_over_the_valence_edge_eV": {"(+1/−1)": {"r²SCAN": 0.75, "HSE06": 1.71, "DD-PBE0": 2.46, "HISS": 2.19, "HSE06, relaxed": 1.73}, "(+1/0)": {"r²SCAN": 0.68, "HSE06": 1.8, "DD-PBE0": 2.5, "HISS": 2.12, "HSE06, relaxed": 1.83}, "(0/−1)": {"r²SCAN": 0.81, "HSE06": 1.62, "DD-PBE0": 2.42, "HISS": 2.25, "HSE06, relaxed": 1.64}}, "correlation_energy_U,_the_second_electron's_level_less_the_first's_eV": {"r²SCAN": 0.13, "HSE06": -0.18, "DD-PBE0": -0.08, "HISS": 0.13, "HSE06, relaxed": -0.19}, "stablest_of_these_charges_at_the_conduction_edge,_before_any_hop": {"r²SCAN": "−1", "HSE06": "−1", "DD-PBE0": "−1", "HISS": "−1", "HSE06, relaxed": "−1"}, "those_methods_agree_on_it": true, "formation_energy_of_this_site's_bare_vacancy,_before_any_settling_elsewhere,_by_charge_eV": {"+2": {"r²SCAN": 5.82, "HSE06": 6.17, "DD-PBE0": 7.35, "HISS": 7.24, "HSE06, relaxed": 6.21}, "0": {"r²SCAN": 4.49, "HSE06": 4.35, "DD-PBE0": 4.5, "HISS": 4.8, "HSE06, relaxed": 4.34}}, "energy_of_filling_it_from_½N₂,_with_electrons_at_the_conduction_edge_eV": {"from charge 0 to −1": {"r²SCAN": -1.26, "HSE06": -1.42, "DD-PBE0": -2.1, "HISS": -2.12, "HSE06, relaxed": -1.44}, "from charge +2 to −1": {"r²SCAN": -2.58, "HSE06": -3.25, "DD-PBE0": -4.95, "HISS": -4.56, "HSE06, relaxed": -3.31}}, "note_on_the_runs": "A run of rough relaxations has up to four, with the time of all and the steps of the longest.", "run_times": ["rough r²SCAN relaxations of a search, in our DFT code, 32 runs (168 atoms): 154 to 2,578 s each on 4 vCPUs (AMD EPYC, Intel Xeon).", "relaxations with a learned potential, and not DFT, 2 runs (168 atoms): 5 to 6 s each on one shared H100.", "r²SCAN relaxation and single point, in our DFT code, 3 runs (168 atoms): 155 to 324 s each on 8 vCPUs (AMD EPYC).", "single points in HSE06, DD-PBE0, HISS, with the search for lower states, in our DFT code, 3 runs (168 atoms): 37 to 81 s each on one H100.", "HSE06 relaxation and single point, in our DFT code, 3 runs (168 atoms): 21 to 38 s each on one H100.", "r²SCAN force constants by finite differences, in our DFT code, 3 runs (168 atoms): 260 to 497 s each on 8 vCPUs (AMD EPYC, Intel Xeon).", "the molecule N₂ in each method, with its modes, in our DFT code (2 atoms): 212 s on 8 vCPUs (Intel Xeon).", "the molecule O₂ in each method, in our DFT code (2 atoms): 43 s on one H200.", "rough r²SCAN relaxations of a search, in our DFT code (168 atoms): 7 s on one H200.", "r²SCAN relaxation and single point, in our DFT code (168 atoms): 11 s on one H200.", "single points in HSE06, DD-PBE0, HISS, with the search for lower states, in our DFT code (168 atoms): 36 s on one H200.", "HSE06 relaxation and single point, in our DFT code (168 atoms): 18 s on one H200.", "single points in r²SCAN, HSE06, DD-PBE0, HISS, with the search for lower states, in our DFT code (168 atoms): 130 s on one H200.", "single points in HSE06, with the search for lower states, in our DFT code (168 atoms): 34 s on one H200."]}